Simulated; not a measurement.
{"formula": "NaBeInBr4", "space_group": "P2_1/m", "property": "Bader charges", "method": {"name": "r²SCAN+rVV10, with Bader's analysis of the density", "program": "our DFT code", "known_error": "In our tests on over 100 crystals, our DFT code's and VASP's mean charges of an element differed by 0.01 e in the median, and by about 0.3 e at most, in perchlorates, where our DFT code's match a calculation with all the electrons."}, "notes": ["A Bader charge is not an oxidation state: in a salt it's usually smaller, and in an alloy it also counts how the atoms share the space.", "Our own script averages the atoms' charges, and gives any maximum of the density on a bond between two like atoms of a non-metal or metalloid to those atoms.", "The remaining notes are on the crystal's structure and ground state.", "The gap of a halide in r²SCAN+rVV10 is typically 25 to 35% too narrow, by our tests."], "values": {"mean_charges_e": {"Na": 0.89, "Be": 1.68, "In": 0.78, "Br": -0.84}, "mean_basin_volumes_Å3": {"Na": 10.1, "Be": 2.1, "In": 30.6, "Br": 38.0}}, "structure": {"cell": {"a": 6.68, "b": 7.064, "c": 8.71, "beta": 108.71}, "sites": [["Na", "2e", 0.2316, 0.25, 0.0559], ["Be", "2e", 0.7901, 0.25, 0.1884], ["In", "2e", 0.259, 0.25, 0.5736], ["Br", "2e", 0.5902, 0.25, 0.9356], ["Br", "2e", 0.607, 0.25, 0.356], ["Br", "4f", -0.001, 0.5033, 0.7665]], "relaxed_in": "r²SCAN+rVV10", "starting_structure": "a calculated one from the Alexandria database"}, "ground_state": {"method": "r²SCAN+rVV10", "program": "our DFT code", "energy_above_hull_meV_per_atom": 11, "magnetic_order": "none"}, "run_times": {"this_property": ["Our DFT code, r²SCAN+rVV10 single point with Bader charges (14 atoms, 96 k-points): 17 s on 16 vCPUs (Intel Xeon)."]}}